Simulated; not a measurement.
{"formula": "Sr2MgAu", "space_group": "Amm2", "property": "Bader charges", "method": {"name": "r²SCAN, with Bader's analysis of the density", "program": "our DFT code", "known_error": "In our tests on over 100 crystals, our DFT code's and VASP's mean charges of an element differed by 0.01 e in the median, and by about 0.3 e at most, in perchlorates, where our DFT code's match a calculation with all the electrons."}, "notes": ["A Bader charge is not an oxidation state: in a salt it's usually smaller, and in an alloy it also counts how the atoms share the space.", "Our own script averages the atoms' charges, and gives any maximum of the density on a bond between two like atoms of a non-metal or metalloid to those atoms.", "Electrons between the atoms, as in an electride, count as an atom's unless the density has a maximum there.", "The values leave out spin–orbit coupling."], "values": {"mean_charges_e": {"Sr": 1.22, "Mg": -0.07, "Au": -2.38}, "mean_basin_volumes_Å3": {"Sr": 25.2, "Mg": 32.0, "Au": 52.5}}, "structure": {"cell": {"a": 4.619, "b": 4.782, "c": 12.22}, "sites": [["Sr", "2a", 0, 0, 0], ["Sr", "2b", 0.5, 0, 0.2912], ["Mg", "2a", 0, 0, 0.6981], ["Au", "2b", 0.5, 0, 0.5783]], "relaxed_in": "r²SCAN", "starting_structure": "a calculated one from the Alexandria database"}, "ground_state": {"method": "r²SCAN", "program": "our DFT code", "energy_above_hull_meV_per_atom": 66, "magnetic_order": "none"}, "run_times": {"this_property": ["Our DFT code, r²SCAN single point with Bader charges (4 atoms, 1,600 k-points): 42 s on 4 vCPUs (AMD EPYC)."]}}